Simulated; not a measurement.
{"formula": "C7H7ClCuNO", "space_group": "P2_1/c", "property": "effective masses", "method": {"name": "r²SCAN+rVV10 without spin–orbit coupling or phonons, as the bare bands' conductivity masses, averaged over each edge's carriers at 300 K", "program": "The DFT code and BoltzTraP2 26.3.1"}, "notes": ["A carrier's mass is the harmonic mean over directions.", "The distance to the next band is the least at one k-point, among the states within 0.1 eV of the edge.", "A density-of-states mass gives the effective density of states at 300 K, and can lie under the conductivity mass where a band isn't parabolic.", "Values are capped at 50 mₑ. A heavier mass is only rough, and the interpolation's noise can make it far too light.", "Coordinates of k are in the reciprocal axes of the conventional cell.", "The remaining notes are on the crystal's structure and ground state.", "r²SCAN binds monovalent Cu in halides too weakly against divalent Cu and the metal, by 0.3 to 0.5 eV for each Cu atom in our tests against measurement. So it makes the real CuCl, CuBr and CuI unstable, and halides with less Cu too stable.", "r²SCAN+rVV10 puts Cu's and Ag's filled d levels too high, so such a compound's gap is typically 0.6 to 1.1 eV too narrow, and can close."], "caution": "Some of these results are doubtful; see the notes after them.", "values": {"electron_mass_mₑ": 13, "electron_masses_by_direction_mₑ": {"at 3° from a": 6.3, "along b": 22, "at 3° from the normal to the ab plane": 32}, "electron_density_of_states_mass_mₑ": 7.7, "effective_density_of_conduction_states_at_300_K_per_cm3": 5.4e+20, "conduction_bottom_at": "zone-boundary point k = (0.5, 0, 0)", "distance_to_the_next_conduction_band_eV": 0.0, "hole_mass_mₑ": 15, "hole_masses_by_direction_mₑ": {"along a": 5.2, "along b": "over 50", "normal to the ab plane": "over 50"}, "hole_density_of_states_mass_mₑ": 13, "effective_density_of_valence_states_at_300_K_per_cm3": 1.2e+21, "valence_top_at": "near k = (0.05, 0, −0.17)", "distance_to_the_next_valence_band_eV": 0.0}, "structure": {"cell": {"a": 3.687, "b": 15.822, "c": 12.886, "beta": 97.55}, "sites": [["N", "4e", 0.2016, 0.1579, 0.0963], ["H", "4e", 0.0563, 0.7305, 0.5249], ["H", "4e", 0.1381, 0.1477, 0.7752], ["H", "4e", 0.2097, 0.0237, 0.6302], ["H", "4e", 0.1555, 0.5412, 0.7985], ["H", "4e", 0.2344, 0.0122, 0.4218], ["H", "4e", 0.4137, 0.2166, 0.3477], ["H", "4e", 0.4488, 0.0955, 0.2276], ["Cu", "4e", 0.2462, 0.0615, 0.0031], ["C", "4e", 0.0179, 0.1983, 0.6186], ["C", "4e", 0.0465, 0.2298, 0.0579], ["C", "4e", 0.0824, 0.5382, 0.8781], ["C", "4e", 0.1535, 0.6211, 0.933], ["C", "4e", 0.1543, 0.2018, 0.7247], ["C", "4e", 0.3076, 0.2232, 0.2656], ["C", "4e", 0.3279, 0.155, 0.1993], ["O", "4e", 0.3435, 0.6266, 0.0179], ["Cl", "4e", 0.3251, 0.5608, 0.6118]], "relaxed_in": "r²SCAN+rVV10", "starting_structure": "a measured one from the Crystallography Open Database"}, "ground_state": {"method": "r²SCAN+rVV10", "program": "dft", "energy_above_hull_meV_per_atom": 236, "magnetic_order": "none"}, "notes_on_the_results": {"notes": ["Holes, whose edge lies at a point near k = (0.05, 0, −0.17): 5.20 mₑ along a, 130 along b and 220 normal to the ab plane, with a harmonic mean of 14.7. Their density-of-states mass, with all bands and valleys, is 13.3 mₑ. At the edge's own wavevector, the next band lies 0.02 eV lower. Among the states within 0.1 eV of the edge, that vertical distance falls to zero.", "HSE06 puts the valence top at Γ, so the holes' masses may differ from these.", "The gap of these bands, 1.13 eV, is well under HSE06's with spin–orbit coupling, 2.42, so their edges may be other states than the real ones, or have other shapes.", "The remaining notes are on the crystal's structure and ground state.", "Its volume ends 6% smaller than in the measured structure from which it began. The calculation leaves out thermal and zero-point expansion."], "on_the_method": {"known_error": "We have no test on bands as narrow as its electrons' and holes', whose masses depend strongly on the functional, and whose real carriers often hop as small polarons."}}, "run_times": {"this_property": ["r²SCAN+rVV10 single point with band energies, 5 runs (72 atoms, 12 k-points): from 11 s (bands at 1 k-point) to 1.9 min (bands at 320 k-points) on 16 vCPUs (AMD EPYC), summing to 4.6 min.", "BoltzTraP2, band interpolation and Boltzmann transport (72 atoms, 12 bands, 143 irreducible k-points): 4 s on 4 vCPUs (AMD EPYC).", "Together these used 74 vCPU-minutes."]}}